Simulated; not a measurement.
{"formula": "Sr3Pt2O6", "space_group": "C2/c", "property": "band gap", "method": {"name": "HSE06, without phonons or spin–orbit coupling, but for the values that name the coupling", "program": "dft", "known_error": "We have no test on such crystals, and in our tests on nine compounds of Pd, Pt or Ir without moments, none an oxide, fluoride or chloride, HSE06 missed the measured gap by 0.3 eV on average, either way."}, "notes": ["If this gap lies between the filled and the empty d levels of Pt, excitations within that shell can absorb light far below it.", "The change that spin–orbit coupling makes to the gap is from HSE06 made self-consistent with it.", "Coordinates of k are in the reciprocal axes of the conventional cell."], "structure": {"cell": {"a": 9.511, "b": 9.869, "c": 6.77, "beta": 90.96}, "sites": [["Sr", "4e", 0, 0.5913, 0.25], ["Sr", "8f", 0.1826, 0.075, 0.6258], ["Pt", "4c", 0.25, 0.25, 0], ["Pt", "4e", 0, 0.1804, 0.25], ["O", "8f", 0.054, 0.1737, 0.9585], ["O", "8f", 0.1574, 0.4324, 0.0636], ["O", "8f", 0.2148, 0.1849, 0.28]], "relaxed_in": "r²SCAN", "starting_structure": "a guess, made by putting other elements into another crystal's structure, and relaxing or resizing it with learned potentials"}, "values": {"band_gap_eV": 3.6, "gap_type": "direct", "valence_top_at": "Γ", "conduction_bottom_at": "Γ", "least_direct_gap_eV": 3.6, "band_gap_with_spin_orbit_eV": 3.55, "least_direct_gap_with_spin_orbit_eV": 3.55}, "ground_state": {"method": "r²SCAN", "program": "dft", "energy_above_hull_meV_per_atom": 0, "band_gap_eV": 2.24, "band_gap_with_spin_orbit_eV": 2.21, "magnetic_order": "none"}, "notes_on_the_results": {"notes": ["The conduction bands are as low at a point near k = (0.68, 0.01, −0.1), to within 0.01 eV."]}, "run_times": {"this_property": ["HSE06 single point with band energies, 2 runs (22 atoms): 27 s (18 k-points, bands at 1 k-point) and 38 s (32 k-points, bands at 2 k-points) on 16 vCPUs (AMD EPYC).", "HSE06+SOC single point with band energies (22 atoms, 18 k-points, bands at 1 k-point): 2.5 min on 32 vCPUs (AMD EPYC).", "Together these used 97 vCPU-minutes."]}}